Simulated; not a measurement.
{"formula": "Mg2TeSe", "space_group": "Cm", "property": "point defect", "of": {"defect": "Li on Mg's site", "site": ["Mg", "2a", 0.7451, 0, 0.2121]}, "method": {"name": "DD-RSH-CAM supercell at one k-point, with the atoms held where r²SCAN+rVV10 left them after a search in PBEsol, and corrected for its size", "program": "VASP 6.6.1, with our DFT code for the band gap and the permittivities, and pydefect 0.10.1 for the correction", "known_error": "Four deep acceptors' levels were 0.4 to 1.2 eV deeper than measured."}, "notes": ["Charges from +1 to −1 were calculated, in a supercell of 48 atoms whose images lie 11.5 Å apart. There, at one mean-value k-point, away from Γ, VASP relaxed twelve defect structures with PBEsol, and then, with r²SCAN+rVV10, the best at each charge that the defect held. A relaxation stops, often at its first step in the second functional, once it is predicted to gain under 4 meV more in the first or 8 meV in the second, and that gain is counted. One that runs out of steps may have up to 50 meV left. The size correction (after Kumagai and Oba) uses a static permittivity of 7.0 to 7.1 by axis. Of three sites it is on the one that is lowest at a charge of −1, by 0.02 and 0.02 eV in PBEsol. Its other charges were started only there, and on another site its levels may differ. Of the four sites that Mg has, only three were calculated.", "Only the nearest neighbours are listed, so longer bonds may be left out.", "The remaining notes are on the crystal's structure and ground state.", "The gap in r²SCAN+rVV10 is typically 20 to 30% too narrow, by our tests.", "With spin–orbit coupling a gap in r²SCAN+rVV10 is usually too narrow, so it needn't be nearer the real one than the gap without."], "caution": "Some of these results are doubtful; see the notes after them.", "structure": {"cell": {"a": 14.476, "b": 4.377, "c": 7.567, "beta": 100.3}, "sites": [["Mg", "2a", 0, 0, 0], ["Mg", "2a", 0.2345, 0, 0.7426], ["Mg", "2a", 0.4795, 0, 0.4596], ["Mg", "2a", 0.7451, 0, 0.2121], ["Te", "2a", 0.4294, 0, 0.7971], ["Te", "2a", 0.6741, 0, 0.5307], ["Se", "2a", 0.1814, 0, 0.0488], ["Se", "2a", 0.9257, 0, 0.2862]], "relaxed_in": "r²SCAN+rVV10", "starting_structure": "a calculated one from the Alexandria database"}, "values": {"host_band_gap_eV": 3.75, "stable_charges": [0, -1], "further_charges_may_be_stable": true, "transition_levels": [{"charges": "0/-1", "above_valence_band_eV": 0.82, "below_conduction_band_eV": 2.93}]}, "ground_state": {"method": "r²SCAN+rVV10", "program": "our DFT code", "energy_above_hull_meV_per_atom": 26, "magnetic_order": "none"}, "notes_on_the_results": {"notes": ["VASP then ran DD-RSH-CAM on three of the defect's structures and on the perfect cell, with the atoms held. Those are the states that were stable in r²SCAN or might become so, and the hybrid hasn't tested any other charge. The valence-band top is the perfect cell's highest level, moved by r²SCAN's step from its k-point to the true top, and the gap of 3.7 eV is DD-RSH-CAM's by our DFT code. These values leave out spin–orbit coupling, which narrows the ground state's gap by 0.10 eV. DD-RSH-CAM's share of exact exchange falls from 100% at short range to 21% at long range, which is the inverse of the crystal's electronic permittivity, and is half way between at 0.4 Å.", "As the Fermi level rises through the gap, the defect's charge goes from 0 to −1. (0/−1) lies 0.82 eV above the valence-band top and 2.93 eV below the conduction-band bottom. No positive state was found to be stable in the gap (but no starting structure put a second hole into the first one's distortion).", "Counting from the valence-band top, the study from r²SCAN+rVV10's energies, in HSE06's gap of 3.0 eV, has (0/−1) at 0.79 eV. That puts (0/−1) 2.22 eV below HSE06's conduction-band bottom. That study's energy at a charge of 0 isn't plain r²SCAN's, whose self-interaction tends to spread a carrier. The trapped hole's energy is taken from its orbital, as calculated in the same structure without that carrier.", "At a charge of −1, it has 3 Se at 2.53 to 2.59 Å and 1 Te at 2.76 Å, where Mg had 3 Se at 2.57 to 2.60 Å and 1 Te at 2.78 Å. At a charge of 0, with one unpaired electron and 72% of the atoms' spin on one Te, it has 3 Se at 2.48 to 2.52 Å, where Mg had 3 Se at 2.57 to 2.60 Å and 1 Te at 2.78 Å (of which 1 Te is now 3.49 Å away), and lies 0.3 Å off the site.", "With self-interaction taken out, the study in r²SCAN traps a hole 0.79 eV from the valence-band top, at a charge of 0. Methods can differ by half an eV or more on such a carrier, even on one structure.", "Another form of this crystal is 3 meV per atom lower, so this one may be unstable to a distortion that this supercell can't hold."]}, "run_times": {"this_property": ["Our DFT code, r²SCAN DFPT permittivity and Born charges with their ground state (8 atoms, 72 k-points, further k-points of its own for the field's response): 25 s on 16 vCPUs (AMD EPYC).", "Our DFT code, RPA@r²SCAN dielectric matrix at one q-point with its ground state (8 atoms, 3 k-points, 984 empty bands, 150 eV screening cutoff): 13 s on 16 vCPUs (AMD EPYC).", "Our DFT code, DD-RSH-CAM single point (8 atoms, 48 k-points): 38 s on 16 vCPUs (AMD EPYC).", "Our DFT code, DD-RSH-CAM's screened stand-in single point with band energies (8 atoms, 48 k-points, bands at 1 k-point): 51 s on 16 vCPUs (AMD EPYC).", "Our DFT code, r²SCAN single point, 2 runs (8 atoms): 9 s (48 k-points) and 21 s (160 k-points) on 4 vCPUs (AMD EPYC).", "Our DFT code, r²SCAN single point with band energies, 3 runs (8 atoms, 48 k-points): from 12 s (bands at 16 k-points) to 26 s (bands at 97 k-points) on 4 vCPUs (AMD EPYC), summing to 50 s.", "Our DFT code, HSE06 single point with band energies (8 atoms, 48 k-points, bands at 1 k-point): 46 s on 16 vCPUs (AMD EPYC).", "Our DFT code, r²SCAN single point with band energies (8 atoms, 80 k-points, bands at 4 k-points): 24 s on 4 vCPUs (Intel Xeon).", "Our DFT code, r²SCAN DFPT Γ-point phonons, permittivity and Born charges with their ground state (8 atoms, 72 k-points, further k-points of its own for the field's response): 55 s on 16 vCPUs (Intel Xeon).", "pydefect, finite-size charge corrections, 21 runs: 1 to 3 s each on 4 vCPUs, summing to 43 s.", "Its runs, timed or not, include those on the perfect crystal, and the semilocal search for the defect's structures."]}}